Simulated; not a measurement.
{"formula": "Nd4Sb3", "space_group": "I-43d", "property": "plasma frequency and Fermi velocity", "method": {"name": "r²SCAN+rVV10", "program": "Our DFT code and BoltzTraP2 26.3.1", "known_error": "In our tests on 28 metals, its plasma frequencies missed the measured ones by 13% in the median and were mostly too high, most of all in the magnets Fe and FeSn, at 1.7 and 2.6 times the measured."}, "notes": ["BoltzTraP2 interpolated the bands from 145 irreducible k-points. The sums over the Fermi surface are at 300 K, without spin–orbit coupling. The plasma frequency is Drude's, unscreened. All electrons are taken to have one mean free path λ, which isn't calculated. Correlations that make electrons heavier are left out.", "The remaining notes are on the crystal's structure and ground state.", "Nd is calculated as trivalent, with its 4f electrons held in the core, so their moment and levels are left out. Its PAW file is pslibrary's, regenerated with an added f projector that was set by agreement with VASP.", "The ground state's values with spin–orbit coupling are our DFT code's without it, plus the changes that VASP finds in r²SCAN, since our DFT code can't add it with our PAW files that hold 4f electrons in the core."], "values": {"plasma_frequency_eV": 2.34, "rms_fermi_velocity_1e5_m_per_s": 2.52, "resistivity_times_mean_free_path_1e-16_ohm_m2": 23.7}, "structure": {"cell": {"a": 9.46}, "sites": [["Nd", "16c", 0.0704, 0.0704, 0.0704], ["Sb", "12a", 0.375, 0, 0.25]], "relaxed_in": "r²SCAN+rVV10", "starting_structure": "a measured one from the Crystallography Open Database"}, "ground_state": {"method": "r²SCAN+rVV10", "program": "our DFT code", "energy_above_hull_meV_per_atom": 9, "magnetic_order_without_4f_moments": "none"}, "notes_on_the_results": {"notes": ["On their own k-mesh, these sums have 1.00 states per eV and atom at the Fermi level."]}, "run_times": {"this_property": ["Our DFT code, r²SCAN+rVV10 single point with band energies, 7 runs (14 atoms, 5×5×5 k-mesh): from 13 s (bands at 29 k-points) to 81 s (bands at 320 k-points) on 16 vCPUs (AMD EPYC), summing to 4.9 min.", "BoltzTraP2, band interpolation and Boltzmann transport, 4 runs (14 atoms, 6 bands): from 2 s (29 irreducible k-points) to 3 s (145 irreducible k-points) on 4 vCPUs, summing to 11 s.", "Together these used 79 vCPU-minutes."]}}